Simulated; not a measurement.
{"formula": "TlCdTeBr", "space_group": "P3m1", "property": "spin–orbit splittings at the band edges", "method": {"name": "r²SCAN with spin–orbit coupling", "program": "dft", "known_error": "In our tests on 11 semiconductors with no atom heavier than tellurium, r²SCAN's split-off energies were typically 5% under the measured ones (in Carrier and Wei, arXiv:cond-mat/0403409), while its gaps are usually too narrow, and its spin splittings have had only one test against measurement (Sakano et al., arXiv:1205.3005)."}, "notes": ["The bands, and so the gap, were made self-consistent with spin–orbit coupling, with no atom moved.", "Coordinates of k are in the reciprocal axes of the conventional cell.", "The remaining notes are on the crystal's structure and ground state.", "Without spin–orbit coupling, the gap in r²SCAN+rVV10 of a halide of Tl or Pb is typically about 10% too narrow.", "With spin–orbit coupling a gap in r²SCAN+rVV10 is usually too narrow, so it needn't be nearer the real one than the gap without."], "values": {"r²SCAN_gap_without_the_coupling_eV": 1.96, "r²SCAN_gap_with_the_coupling_eV": 1.72, "valence_top_at": "near k = (0.03, 0.03, 0.5)", "conduction_bottom_at": "H", "valence_spin_splitting_meV": 64, "conduction_spin_splitting_meV": 460}, "structure": {"cell": {"a": 4.587, "c": 7.812}, "sites": [["Tl", "1a", 0, 0, 0], ["Cd", "1b", "1/3", "2/3", 0.4278], ["Te", "1c", "2/3", "1/3", 0.3027], ["Br", "1b", "1/3", "2/3", 0.7707]], "relaxed_in": "r²SCAN+rVV10", "starting_structure": "a calculated one from the Alexandria database"}, "ground_state": {"method": "r²SCAN+rVV10", "program": "dft", "energy_above_hull_meV_per_atom": 70, "magnetic_order": "none"}, "notes_on_the_results": {"notes": ["Without the coupling, neither edge is a threefold level that lies clear of the other bands, so no split-off energy is given.", "Spins at the valence edge: the band's two branches lie 64 meV apart. The edge lies 0.086 Å⁻¹ from A, where time reversal makes them meet, and 76 meV higher than the band there. That is more than the splitting, so the edge has been moved by something else, and no linear coefficient describes it. Close to A the band's branches part by 2αk, with α of 1.08 eV Å across [0 0 1] and next to nothing along it, which doesn't count as the edge's.", "Spins at the conduction edge: the band's two branches lie 460 meV apart, with their spins along [0 0 1]. The edge is a valley away from the k-points at which time reversal makes them meet, so it has no linear coefficient. Of such points the band comes nearest to the edge at A, 31 meV higher, near which its branches part by 2αk, with α of 0.72 eV Å across [0 0 1] and next to nothing along it."]}, "run_times": {"this_property": ["r²SCAN single point, 2 runs (4 atoms): 7 s (75 k-points) and 12 s (320 k-points) on 4 vCPUs (Intel Xeon).", "r²SCAN single point with band energies, 3 runs (4 atoms, 75 k-points): from 7 s (bands at 11 k-points) to 13 s (bands at 70 k-points) on 4 vCPUs (Intel Xeon), summing to 29 s.", "r²SCAN+SOC single point with band energies (4 atoms, 75 k-points, with a search for the band edges over many further k-points): 13 s on 16 vCPUs (Intel Xeon).", "Together these used 6.7 vCPU-minutes."]}}